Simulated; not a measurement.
{"formula": "SrCuGaAl", "space_group": "R3m", "property": "orbital make-up of the electronic states", "method": {"name": "r²SCAN, with Löwdin's projections of the states", "program": "our DFT code", "known_error": "In our tests on 61 crystals, our DFT code and VASP agreed within 0.05 eV on a centre and 1 point on a share nine times in ten, but another choice of orbitals often changes a share by 10 to 60% of itself, and typically moves a centre by 0.1 eV, or by 0.3 for an early metal's d and 0.7 for a metal's p."}, "notes": ["Our DFT code projects the states on free atoms' orbitals, made orthogonal by Löwdin's method, and our own script averages over energy, so counts and shares are approximate.", "A shell's centre is the mean energy of the middle 80% of its filled states, over all its element's atoms, and its marks are the means around their 10% and 90% points. Its count includes its share of the bonds, so a formally empty shell has one too.", "Energies are from the Fermi level, and states are counted down to −12 eV, or −17 for Ga 4s, Ga 4p and Al 3p. A shell may have gaps between its marks, so its centre is a mean and needn't be a level. Weight in a distant band can pull a mark far out, and the centre too.", "Densities of states are of both spins, and are converged to about 5%, except beside narrow peaks and in dips. Those at the Fermi level are averaged over about 0.1 eV, so beside a steep edge they take in its tail.", "The rest of the states lies in shells that aren't named, such as most elements' outer s, or in no orbital, as between the atoms. Most metals' empty p shells aren't projected on, so their neighbours' counts and shares take in part of that weight.", "The empty d shell of Sr is projected on for the shares, and not for the counts.", "The d shell of Sr is wide enough to take in part of the neighbours' states, so its weight at the Fermi level can be too high."], "values": {"filled_shells": {"Cu 3d": {"electrons_per_atom": 9.7, "centre_eV": -3.53, "lower_mark_eV": -4.2, "upper_mark_eV": -2.8}, "Ga 4s": {"electrons_per_atom": 1.3, "centre_eV": -6.24, "lower_mark_eV": -8.9, "upper_mark_eV": -1.8}, "Ga 4p": {"electrons_per_atom": 2.7, "centre_eV": -2.58, "lower_mark_eV": -6.3, "upper_mark_eV": -0.4}, "Al 3p": {"electrons_per_atom": 2.6, "centre_eV": -2.84, "lower_mark_eV": -7.3, "upper_mark_eV": -0.4}}, "states_at_the_fermi_level_per_eV_per_atom": 0.38, "mean_states_per_eV_per_atom_in_ranges_from_the_fermi_level": {"−1.5 to 0 eV": 0.47, "−0.3 to 0 eV": 0.51, "0 to 0.3 eV": 0.32, "0 to 1.5 eV": 0.39}, "shares_at_the_fermi_level_percent": {"Sr 4d": 32, "Ga 4p": 26, "Al 3p": 24, "Cu 3d": 5, "Ga 4s": 2, "the rest": 11}, "states_at_the_fermi_level_per_eV_per_atom_of_its_element": {"Sr 4d": 0.5, "Cu 3d": 0.074, "Ga 4s": 0.03, "Ga 4p": 0.4, "Al 3p": 0.37}}, "structure": {"cell": {"a": 4.257, "c": 16.995}, "sites": [["Sr", "3a", 0, 0, 0], ["Cu", "3a", 0, 0, 0.1867], ["Ga", "3a", 0, 0, 0.7964], ["Al", "3a", 0, 0, 0.5231]], "relaxed_in": "r²SCAN", "starting_structure": "a calculated one from the Alexandria database"}, "ground_state": {"method": "r²SCAN", "program": "our DFT code", "energy_above_hull_meV_per_atom": 92, "magnetic_order": "none"}, "notes_on_the_results": {"notes": ["Within 1.5 eV of the Fermi level the density of states, per eV and atom and averaged over about 0.1 eV, is highest (0.61) at −0.35 eV. It stays above half of that from −0.72 to +0.18 eV. Within 1.5 eV of the Fermi level it is lowest (0.27) at +0.30 eV."]}, "run_times": {"this_property": ["Our DFT code, r²SCAN single point with density of states, 2 runs (4 atoms, 10×10×10 k-mesh, 18×18×18 k-mesh for the density of states): 19 to 22 s each on 16 vCPUs.", "Of these, the runs added for the analysis of the shells (methods run: r²SCAN) used 5.9 vCPU-minutes.", "Of these, the runs added for the analysis of the Fermi level (methods run: r²SCAN) used 5.1 vCPU-minutes.", "A calculation may also rest on runs that weren't added for it."]}}